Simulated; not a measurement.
{"formula": "MgNiIr4Ga2", "space_group": "P4/mmm", "property": "magnetocrystalline anisotropy and orbital moments", "method": {"name": "r²SCAN with spin–orbit coupling, in the projected form, by second variation, summed by tetrahedra", "program": "dft", "known_error": "On 20 ferromagnetic metals in our tests, given their measured structures and orders, it had the measured easy direction for 16 and the anisotropy constant within a factor of two for 10, but another order can reverse its sign. r²SCAN has no unique form for spins that can tilt. On 60 random magnets with small cells, in the DFT code but with smearing, older PAW data and coarser k-meshes, the spin–orbit part in its multicollinear form, which we trust less, differed from the projected form's by a median of 21%, and had the other sign for 6. In the projected form, second variation came within 10% of self-consistent runs for 56 of the 58 of those that had both."}, "notes": ["With so heavy an element, second variation can be a third off a self-consistent result.", "The anisotropy is for 0 K, and includes the dipolar energy. We haven't tested the orbital moments against measurements.", "The remaining notes are on the crystal's structure and ground state.", "r²SCAN can give a metal moments that are too large, or that the real one lacks, and can choose the wrong order."], "values": {"anisotropy_constant_MJ_per_m3": -4.14, "anisotropy_energy_meV_per_magnetic_atom": -2.8, "easy_plane_at_right_angles_to": "c", "direction_is_clear_of_the_k_point_error": true, "field_that_turns_it_out_of_the_plane_T": 48, "spin_magnetisation_T": 0.22, "orbital_moments_μB": {"spins along c": {"Ni": 0.065, "Ir": 0.038}, "spins along a": {"Ni": 0.065, "Ir": 0.032}}}, "structure": {"cell": {"a": 4.252, "c": 6.024}, "sites": [["Mg", "1a", 0, 0, 0], ["Ni", "1d", 0.5, 0.5, 0.5], ["Ir", "4i", 0, 0.5, 0.2597], ["Ga", "1b", 0, 0, 0.5], ["Ga", "1c", 0.5, 0.5, 0]], "relaxed_in": "r²SCAN", "starting_structure": "a calculated one from the Open Quantum Materials Database"}, "ground_state": {"method": "r²SCAN", "program": "dft", "energy_above_hull_meV_per_atom": 27, "magnetic_order": "ferromagnetic"}, "notes_on_the_results": {"notes": ["Spin–orbit coupling is added to the collinear state by second variation. In r²SCAN the spin moments within atomic spheres are Ni 1.17, Ir 0.24 μB.", "The spins lie in the plane at right angles to c. Along c they cost 2.82 meV per magnetic atom more, so K = −4.14 MJ/m³, to within about 0.49 from the k-points and how they are summed.", "In meV per magnetic atom, the energy along a less that along c is made of −2.15 from spin–orbit coupling in second variation with smearing, −0.66 from removing the smearing and +0.00 from the dipolar fields between the atoms (without a sample's shape). Half the change in each element's spin–orbit energy is Mg +0.00, Ni +0.33, Ir −1.53, Ga −0.03. That splits what two elements cause together equally between them, and would add up to the first part if second order were exact. Here the shares add up to −1.23, which is far from it, so they are at best a rough guide to which element causes the anisotropy.", "Orbital moments are means over a site's atoms, projected on orthogonalised (Löwdin) atomic orbitals, in second variation, and positive where parallel to the atom's spin.", "As a magnet it has no easy axis, and so no magnetic hardness.", "The dipolar part is summed over the spin density of the run without spin–orbit coupling. It leaves out each atom's field on itself, taking an atom to be all the points that lie nearest to it.", "In its projected form, r²SCAN sees the spin density only along the direction that is being tested, so a tilt of the spins away from that direction has no exchange field.", "The finest k-mesh has 11,664 points. The directions' energies are summed on it by tetrahedra, which have no smearing but converge more slowly with the k-mesh. The density, the spin and orbital moments and the elements' shares have a Gaussian smearing of 0.1 eV. The PAW data and the cutoff, of 627 eV, are the defaults of the DFT code."]}, "run_times": {"this_property": ["r²SCAN single point (8 atoms, 432 k-points, spin-polarised): 31 s on 4 vCPUs (Intel Xeon).", "NumPy and SciPy, dipolar sum over the spin density: 8 s on 4 vCPUs (Intel Xeon).", "r²SCAN single point with force-theorem magnetic anisotropy, continued from the converged state, 2 runs (8 atoms, 432 k-points, spin-polarised): 4.4 min (3,456-point k-mesh for the non-self-consistent bands) and 8.2 min (11,664-point k-mesh for the non-self-consistent bands) on 4 vCPUs (Intel Xeon).", "Together these used 53 vCPU-minutes."]}}